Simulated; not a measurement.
{"formula": "SrFe2As2", "space_group": "I4/mmm", "property": "the phonon spectrum, its stability, and the vibrational entropy and zero-point energy", "method": {"name": "harmonic phonons, starting from the crystal as relaxed in r²SCAN", "program": "dft", "settings": {"functional": "PBEsol"}, "run_in": "PBEsol", "as_run": ["The crystal was first relaxed again in that method, from 19.99 to 17.69 Å³ per atom (11% less than in r²SCAN). Its largest moment there is 1.19 μB, where r²SCAN gave 2.86."], "by_quantity": ["standard entropy: PBEsol, harmonic, at 298 K, on the crystal relaxed again in that; relaxed again to a c axis 7% shorter than its ground state's", "heat capacity: PBEsol, harmonic, at constant volume, at 298 K, on the crystal relaxed again in that; relaxed again to a c axis 7% shorter than its ground state's", "highest phonon at Γ without LO–TO splitting: PBEsol, harmonic, on the crystal relaxed again in that; relaxed again to a c axis 7% shorter than its ground state's"], "in_general": "Force constants come from frozen waves, after relaxing the crystal again if the functional is another, and the LO–TO splitting from Born charges. Anharmonicity is left out, so a structure that heat keeps stable can have imaginary modes. Soft modes depend strongly on the cell, and therefore on the functional. Nine in ten simple crystals' entropies lie within 6% of measured ones (76 tests; CRC Handbook; Robie and Hemingway, 1995). The DFT code gives the forces and Born charges. Our own scripts find the force constants and frequencies at the calculated wavevectors. phonopy interpolates between them, and the scripts sum over its modes."}, "caution": "Some of these results are doubtful; see the notes after them.", "values": {"has_no_imaginary_phonon_by_PBEsol": "True (relaxed again to a c axis 7% shorter than its ground state's)", "lowest_optical_phonon_at_Γ_(negative_if_imaginary)_by_PBEsol_in_cm⁻¹": "112 (relaxed again to a c axis 7% shorter than its ground state's)", "highest_phonon_at_Γ_without_the_LO_shift_by_PBEsol_in_cm⁻¹": "314 (relaxed again to a c axis 7% shorter than its ground state's)", "lowest_phonon_among_the_waves_that_double_the_cell_(negative_if_imaginary)_by_PBEsol_in_cm⁻¹": "56 (relaxed again to a c axis 7% shorter than its ground state's)", "most_imaginary_phonon_(negative_or_0_if_there_is_none)_by_PBEsol_in_cm⁻¹": "0 (relaxed again to a c axis 7% shorter than its ground state's)", "top_of_the_phonon_spectrum_by_PBEsol_in_cm⁻¹": "318 (relaxed again to a c axis 7% shorter than its ground state's)", "mean_phonon_frequency_by_PBEsol_in_cm⁻¹": "186 (relaxed again to a c axis 7% shorter than its ground state's)", "ratio_of_the_lowest_phonon_gap's_upper_edge_to_its_lower_(1_if_there_is_no_gap)_by_PBEsol": "1.03 (relaxed again to a c axis 7% shorter than its ground state's)", "zero-point_energy_by_PBEsol_in_meV_per_atom": "34.5 (relaxed again to a c axis 7% shorter than its ground state's)", "vibrational_entropy_at_298_K_by_PBEsol_in_J/(K·mol_of_atoms)": "31.7 (relaxed again to a c axis 7% shorter than its ground state's)", "harmonic_heat_capacity_at_298_K_by_PBEsol_in_J/(K·mol_of_atoms)": "23.1 (relaxed again to a c axis 7% shorter than its ground state's)"}, "structure": {"cell": {"a": 3.973, "c": 12.663}, "sites": [["Sr", "2a", 0, 0, 0], ["Fe", "4d", 0, 0.5, 0.25], ["As", "4e", 0, 0, 0.3611]], "relaxed_in": "r²SCAN", "starting_structure": "a measured one from the Crystallography Open Database"}, "notes_on_the_results": {"notes": ["Harmonic phonons with PBEsol, by frozen waves at 5 distinct wavevectors, interpolated by phonopy from a superlattice that is at least 7 Å across. The crystal was first relaxed again in that method, from 19.99 to 17.69 Å³ per atom (11% less than in r²SCAN). Its largest moment there is 1.19 μB, where r²SCAN gave 2.86. With its moments it has less symmetry than is printed, which can split modes. The electrons are smeared by 0.15 eV, which weakens any anomaly that comes from the Fermi surface.", "Structure in PBEsol: {\"group\": \"I4/mmm\", \"cell\": {\"a\": 3.874, \"c\": 11.789}, \"sites\": [[\"Sr\", \"2a\", 0, 0, 0], [\"Fe\", \"4d\", 0, 0.5, 0.25], [\"As\", \"4e\", 0, 0, 0.3568]]} Neighbours: Sr has 8 As at 3.22 Å [SrAs₈ cube]. Fe has 4 As at 2.31 Å and 4 Fe at 2.74 Å [FeAs₄ tetrahedron, angles 107 to 114°]. As has 4 Fe at 2.31 Å and 4 Sr at 3.22 Å. The shortest Sr–Fe distance is 3.53 Å and Sr–Sr 3.87 Å.", "Stability: no mode is imaginary at the wavevectors that were calculated, and the interpolation finds none between them, though it can miss a weak instability to a uniform strain.", "At Γ the optical modes are at 112, 118, 119, 135, 144, 168, 236, 282, 287, 295, 305 and 314 cm⁻¹. The whole spectrum's top is 318 cm⁻¹.", "On the zone's boundary, where a wave doubles the cell, the lowest mode at each point is 56 cm⁻¹ at q = (0, 0, 1), 86 cm⁻¹ at q = (1/2, 0, 1/2) and 97 cm⁻¹ at q = (1/2, 1/2, 0). The softest has 56% of its kinetic energy on As and 44% on Fe, and moves the atoms mostly perpendicular to c. Here q is in the reciprocal axes of the conventional cell.", "Branches, with each element's share of their kinetic energy: 9 from 0 to 212 cm⁻¹ (46% As, 33% Sr, 21% Fe); 6 from 218 to 318 cm⁻¹ (68% Fe, 32% As). The gap between them is 6 cm⁻¹ wide, and the frequency of its upper edge is 1.03 times that of its lower edge.", "The mean frequency is 186 cm⁻¹. By element it is 110 for Sr, 227 for Fe and 182 for As. At 298 K the root-mean-square displacement along one axis, averaged over all directions, is 0.094 Å for Sr, 0.081 Å for Fe and 0.083 Å for As. On a superlattice under 10 Å across they may be off by 5% or more, since it has few of the long waves on which they rest.", "The zero-point energy is 34.5 meV per atom, and the vibrational free energy, with it, is −15 meV per atom at 298 K, −143 at 600 K and −372 at 1000 K. At 298 K the entropy is 31.7 and the heat capacity at constant volume 23.1 J/(K·mol of atoms), which is 92% of 3R. These leave out anharmonicity, thermal expansion, the electrons' part and the spins' part.", "Dispersion: every mode's frequency in cm⁻¹ along three lines from Γ, in the reciprocal axes of the conventional cell, up to the wave that doubles the primitive cell. A point with * is interpolated. On a superlattice under 10 Å across, a low mode with * can be off by half or more, as one was in HfVGe. The moments make some equivalent directions unlike. Each line is only one of those, and its indices don't say how it lies beside the spins' layers.", "Along (ζ, 0, 0), ζ = 0: 0 (×3), 112, 118, 119, 135, 144, 168, 236, 282, 287, 296, 305, 314; ζ = 1/4*: 58, 58, 88, 106, 110, 113, 130, 156, 191, 228, 281, 289, 298, 300, 307; ζ = 1/2*: 87, 91, 96, 103, 109, 112, 138, 175, 183, 255, 256, 293, 296, 299, 303; ζ = 3/4*: 59, 70, 77, 92, 119, 128, 135, 156, 173, 229, 287, 287, 296, 302, 310; ζ = 1: 56, 59, 82, 87, 90, 101, 140, 152, 152, 237, 284, 294, 296, 304, 315.", "Along (ζ, ζ, 0), ζ = 0: as above; ζ = 1/8*: 37, 46, 63, 103, 112, 124, 137, 150, 181, 229, 280, 289, 297, 305, 306; ζ = 1/4*: 69, 82, 96, 103, 119, 133, 137, 167, 196, 219, 275, 287, 290, 304, 305; ζ = 3/8*: 93, 100, 101, 112, 130, 138, 144, 191, 205, 220, 260, 272, 286, 304, 312; ζ = 1/2: 100, 103, 106, 124, 124, 139, 146, 210, 210, 225, 239, 270, 282, 303, 316.", "Along (0, 0, ζ), ζ = 0: as above; ζ = 1/4*: 18, 18, 25, 109, 115, 118, 136, 146, 165, 236, 284, 286, 295, 305, 314; ζ = 1/2*: 35, 36, 49, 101, 107, 115, 138, 149, 158, 236, 285, 289, 295, 305, 314; ζ = 3/4*: 49, 51, 70, 92, 96, 108, 139, 151, 153, 237, 284, 294, 294, 304, 315; ζ = 1: 56, 59, 82, 87, 90, 101, 140, 152, 152, 237, 284, 294, 296, 304, 315.", "In PBEsol the crystal relaxed again to a c axis 7% shorter than its ground state's. So a difference from a value for the ground state's structure may be partly the structure's."], "on_the_method": {"caveats": ["In PBEsol the crystal relaxed again to a c axis 7% shorter than its ground state's. So a difference from a value for the ground state's structure may be partly the structure's."]}}, "run_times": {"this_calculation": ["PBEsol single point, 2 runs (10 atoms, spin-polarised): 5 s (48 k-points) and 17 s (504 k-points) on 4 vCPUs (AMD EPYC).", "PBEsol single point, 25 runs (spin-polarised): from 42 s (10 atoms, 588 k-points) to 6.8 min (20 atoms, 294 k-points) on 16 vCPUs, summing to 43 min.", "PBEsol relaxation, 2 runs (10 atoms, spin-polarised): 5 s (240 k-points, 2 steps) and 35 s (200 k-points, 7 steps) on 16 vCPUs.", "phonopy, phonon spectrum and thermal properties from given force constants (5 atoms): 2 s on 4 vCPUs (AMD EPYC).", "phonopy, phonon dispersion from given force constants (5 atoms): 1 s on 4 vCPUs (AMD EPYC).", "Together these used 12 vCPU-hours."]}}